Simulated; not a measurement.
{"formula": "BaPd3F9", "space_group": "C222_1", "property": "band gap", "method": {"name": "HSE06, without phonons or spin–orbit coupling", "program": "dft", "known_error": "In our one test on a magnet of a 4d or 5d metal HSE06's gap was about 2 eV wider than the measured one, and in 44 magnetic insulators of 3d metals it missed by 0.7 eV on average."}, "notes": ["Whether the gap is direct is judged in the zone of the magnetic cell, which is twice as large as the crystal's primitive cell and folds its bands.", "The remaining notes are on the crystal's structure and ground state.", "r²SCAN can choose the wrong magnetic order, or give one to a crystal that really has none."], "structure": {"cell": {"a": 8.093, "b": 12.876, "c": 7.939}, "sites": [["Ba", "4b", 0, 0.0993, 0.25], ["Pd", "4b", 0, 0.7981, 0.25], ["Pd", "8c", 0.0948, 0.3995, 0.3905], ["F", "4a", 0.5538, 0, 0], ["F", "8c", 0.0114, 0.2836, 0.9957], ["F", "8c", 0.0055, 0.0844, 0.5769], ["F", "8c", 0.2052, 0.4762, 0.6943], ["F", "8c", 0.2329, 0.2942, 0.2785]], "relaxed_in": "r²SCAN", "starting_structure": "a calculated one from the Alexandria database"}, "values": {"band_gap_eV": 1.13, "gap_type": "direct", "least_direct_gap_eV": 1.13}, "ground_state": {"method": "r²SCAN", "program": "dft", "energy_above_hull_meV_per_atom": 85, "band_gap_eV": 0.37, "magnetic_order": "antiferromagnetic"}, "run_times": {"this_property": ["HSE06 single point with band energies (52 atoms, 8 k-points, bands at 4 k-points, spin-polarised): 1.8 min on 32 vCPUs (AMD EPYC)."]}}